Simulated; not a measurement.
{"series": "Core levels after adsorption of GaMe3 on β-Si₃N₄(0001)", "what_changes": "how the surface is ended", "about": "These values are gathered from the members' own records, and the series may have further members that aren't given here. A pair of members is compared in the methods that have both. The methods disagree on it if two put it in opposite orders, each by more than any stated margin, and it's otherwise too close to tell if one is within that margin. Signs are counted likewise. A percentage is null where the mean size is within the margin. Agreement between methods doesn't show that they're right.", "quantities": [{"quantity": "Ga 2p3/2 binding energy from the clean face's vacuum level, in eV", "methods_and_checks": ["Plane-wave PAW DFT in VASP 6.6.1, as the difference of total energies with and without a core hole, corrected on a surface for the hole's periodic images. Each functional takes the same structure, which r²SCAN+rVV10 in our DFT code relaxed, mostly from a learned potential's proposal. Each element's binding energies are tied to one measured line, so the functionals' agreement on their size shows little, and it's their changes between members that test them. The runs have a frozen core, and on our test molecules r²SCAN's 2p shifts of Al, Si, P and S were on average 6 to 7% larger than all-electron PySCF's, by up to 0.6 eV, and some metals' were off by as large a share or more. A small shift whose initial- and final-state parts nearly cancel can be off by a larger one. A member with unlike atoms of an element gives the sort that its note names. Unless the quantity names an element, that atom can be of another element from one member to the next, as the one that binds comes first. Outside metals each face has its own zero, its vacuum level, so a change of binding energy between faces includes that of their potentials, and spectra wouldn't show it as it stands. Members can differ in their site and coverage, and their own records have the known errors."], "members": [{"member": "β-Si₃N₄(0001) with 6.0 NH₂ and 6.0 NH per nm²", "note": "2p3/2 of Ga in GaMe3, bonded to 3 C, and to N of the surface; its sort is unchecked against measurements", "r²SCAN": 1120.03, "HSE06": 1120.03, "PBEsol": 1119.92}, {"member": "β-Si₃N₄(0001) with 6.0 OH and 6.0 NH per nm²", "note": "2p3/2 of Ga in GaMe3, bonded to 3 C, and to O of the surface; its sort is unchecked against measurements", "r²SCAN": 1121.99, "HSE06": 1121.99, "PBEsol": 1121.86}], "agreement": {"margin": 0.1, "all methods": {"on_each_member's_sign": {"agree": 2, "disagree": 0}, "on_each_pair's_order": {"agree": 1, "disagree": 0}}, "HSE06 against r²SCAN": {"on_each_member's_sign": {"agree": 2, "disagree": 0}, "on_each_pair's_order": {"agree": 1, "disagree": 0}, "mean_difference": 0.0, "mean_absolute_difference_as_percent_of_the_mean_size": 0.0, "mean_absolute_difference_in_changes_between_members_as_percent_of_their_mean_size": 0.0}, "PBEsol against r²SCAN": {"on_each_member's_sign": {"agree": 2, "disagree": 0}, "on_each_pair's_order": {"agree": 1, "disagree": 0}, "mean_difference": -0.12, "mean_absolute_difference_as_percent_of_the_mean_size": 0.0, "mean_absolute_difference_in_changes_between_members_as_percent_of_their_mean_size": 1.0}}}, {"quantity": "shift from free GaMe3's Ga bonded to 3 C, in eV", "methods_and_checks": ["Plane-wave PAW DFT in VASP 6.6.1, as the difference of total energies with and without a core hole, corrected on a surface for the hole's periodic images. Each functional takes the same structure, which r²SCAN+rVV10 in our DFT code relaxed, mostly from a learned potential's proposal. Each element's binding energies are tied to one measured line, so the functionals' agreement on their size shows little, and it's their changes between members that test them. The runs have a frozen core, and on our test molecules r²SCAN's 2p shifts of Al, Si, P and S were on average 6 to 7% larger than all-electron PySCF's, by up to 0.6 eV, and some metals' were off by as large a share or more. A small shift whose initial- and final-state parts nearly cancel can be off by a larger one. A member with unlike atoms of an element gives the sort that its note names. Unless the quantity names an element, that atom can be of another element from one member to the next, as the one that binds comes first. Outside metals each face has its own zero, its vacuum level, so a change of binding energy between faces includes that of their potentials, and spectra wouldn't show it as it stands. Members can differ in their site and coverage, and their own records have the known errors."], "members": [{"member": "β-Si₃N₄(0001) with 6.0 NH₂ and 6.0 NH per nm²", "note": "2p3/2 of Ga in GaMe3, bonded to 3 C, and to N of the surface; counted from free GaMe3's Ga bonded to 3 C; its sort is unchecked against measurements", "r²SCAN": -3.12, "HSE06": -3.13, "PBEsol": -3.15}, {"member": "β-Si₃N₄(0001) with 6.0 OH and 6.0 NH per nm²", "note": "2p3/2 of Ga in GaMe3, bonded to 3 C, and to O of the surface; counted from free GaMe3's Ga bonded to 3 C; its sort is unchecked against measurements", "r²SCAN": -1.17, "HSE06": -1.17, "PBEsol": -1.21}], "agreement": {"margin": 0.1, "all methods": {"on_each_member's_sign": {"agree": 2, "disagree": 0}, "on_each_pair's_order": {"agree": 1, "disagree": 0}}, "HSE06 against r²SCAN": {"on_each_member's_sign": {"agree": 2, "disagree": 0}, "on_each_pair's_order": {"agree": 1, "disagree": 0}, "mean_difference": -0.005, "mean_absolute_difference_as_percent_of_the_mean_size": 0.2, "mean_absolute_difference_in_changes_between_members_as_percent_of_their_mean_size": 0.5}, "PBEsol against r²SCAN": {"on_each_member's_sign": {"agree": 2, "disagree": 0}, "on_each_pair's_order": {"agree": 1, "disagree": 0}, "mean_difference": -0.035, "mean_absolute_difference_as_percent_of_the_mean_size": 1.6, "mean_absolute_difference_in_changes_between_members_as_percent_of_their_mean_size": 0.5}}}, {"quantity": "C 1s binding energy from the clean face's vacuum level, in eV", "methods_and_checks": ["Plane-wave PAW DFT in VASP 6.6.1, as the difference of total energies with and without a core hole, corrected on a surface for the hole's periodic images. Each functional takes the same structure, which r²SCAN+rVV10 in our DFT code relaxed, mostly from a learned potential's proposal. Each element's binding energies are tied to one measured line, so the functionals' agreement on their size shows little, and it's their changes between members that test them. The runs have a frozen core, and on our test molecules r²SCAN's 2p shifts of Al, Si, P and S were on average 6 to 7% larger than all-electron PySCF's, by up to 0.6 eV, and some metals' were off by as large a share or more. A small shift whose initial- and final-state parts nearly cancel can be off by a larger one. A member with unlike atoms of an element gives the sort that its note names. Unless the quantity names an element, that atom can be of another element from one member to the next, as the one that binds comes first. Outside metals each face has its own zero, its vacuum level, so a change of binding energy between faces includes that of their potentials, and spectra wouldn't show it as it stands. Members can differ in their site and coverage, and their own records have the known errors."], "members": [{"member": "β-Si₃N₄(0001) with 6.0 NH₂ and 6.0 NH per nm²", "note": "1s of C in GaMe3, bonded to 3 H and Ga; its sort is unchecked against measurements", "r²SCAN": 287.19, "HSE06": 287.2, "PBEsol": 287.27}, {"member": "β-Si₃N₄(0001) with 6.0 OH and 6.0 NH per nm²", "note": "1s of C in GaMe3, bonded to 3 H and Ga; its sort is unchecked against measurements", "r²SCAN": 288.8, "HSE06": 288.81, "PBEsol": 288.86}], "agreement": {"margin": 0.1, "all methods": {"on_each_member's_sign": {"agree": 2, "disagree": 0}, "on_each_pair's_order": {"agree": 1, "disagree": 0}}, "HSE06 against r²SCAN": {"on_each_member's_sign": {"agree": 2, "disagree": 0}, "on_each_pair's_order": {"agree": 1, "disagree": 0}, "mean_difference": 0.01, "mean_absolute_difference_as_percent_of_the_mean_size": 0.0, "mean_absolute_difference_in_changes_between_members_as_percent_of_their_mean_size": 0.0}, "PBEsol against r²SCAN": {"on_each_member's_sign": {"agree": 2, "disagree": 0}, "on_each_pair's_order": {"agree": 1, "disagree": 0}, "mean_difference": 0.07, "mean_absolute_difference_as_percent_of_the_mean_size": 0.0, "mean_absolute_difference_in_changes_between_members_as_percent_of_their_mean_size": 1.2}}}, {"quantity": "shift from free GaMe3's C bonded to 3 H and Ga, in eV", "methods_and_checks": ["Plane-wave PAW DFT in VASP 6.6.1, as the difference of total energies with and without a core hole, corrected on a surface for the hole's periodic images. Each functional takes the same structure, which r²SCAN+rVV10 in our DFT code relaxed, mostly from a learned potential's proposal. Each element's binding energies are tied to one measured line, so the functionals' agreement on their size shows little, and it's their changes between members that test them. The runs have a frozen core, and on our test molecules r²SCAN's 2p shifts of Al, Si, P and S were on average 6 to 7% larger than all-electron PySCF's, by up to 0.6 eV, and some metals' were off by as large a share or more. A small shift whose initial- and final-state parts nearly cancel can be off by a larger one. A member with unlike atoms of an element gives the sort that its note names. Unless the quantity names an element, that atom can be of another element from one member to the next, as the one that binds comes first. Outside metals each face has its own zero, its vacuum level, so a change of binding energy between faces includes that of their potentials, and spectra wouldn't show it as it stands. Members can differ in their site and coverage, and their own records have the known errors."], "members": [{"member": "β-Si₃N₄(0001) with 6.0 NH₂ and 6.0 NH per nm²", "note": "1s of C in GaMe3, bonded to 3 H and Ga; counted from free GaMe3's C bonded to 3 H and Ga; its sort is unchecked against measurements", "r²SCAN": -2.39, "HSE06": -2.4, "PBEsol": -2.41}, {"member": "β-Si₃N₄(0001) with 6.0 OH and 6.0 NH per nm²", "note": "1s of C in GaMe3, bonded to 3 H and Ga; counted from free GaMe3's C bonded to 3 H and Ga; its sort is unchecked against measurements", "r²SCAN": -0.78, "HSE06": -0.78, "PBEsol": -0.82}], "agreement": {"margin": 0.1, "all methods": {"on_each_member's_sign": {"agree": 2, "disagree": 0}, "on_each_pair's_order": {"agree": 1, "disagree": 0}}, "HSE06 against r²SCAN": {"on_each_member's_sign": {"agree": 2, "disagree": 0}, "on_each_pair's_order": {"agree": 1, "disagree": 0}, "mean_difference": -0.005, "mean_absolute_difference_as_percent_of_the_mean_size": 0.3, "mean_absolute_difference_in_changes_between_members_as_percent_of_their_mean_size": 0.6}, "PBEsol against r²SCAN": {"on_each_member's_sign": {"agree": 2, "disagree": 0}, "on_each_pair's_order": {"agree": 1, "disagree": 0}, "mean_difference": -0.03, "mean_absolute_difference_as_percent_of_the_mean_size": 1.9, "mean_absolute_difference_in_changes_between_members_as_percent_of_their_mean_size": 1.2}}}]}